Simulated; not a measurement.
{"subject": "A step of wet etching: the Si–Si bond of SiH(SiH₃)₂–SiH₃, attacked in water by HF, with 2 further water molecules", "context": "The cluster is a free molecule that stands for one site of silicon, with no lattice to hold it. The etchant is met in dilute HF. Clusters and etchants are crossed systematically, so this needn't be a workable etch, and one step's rate isn't a film's etch rate.", "cluster_smiles": "[SiH3][SiH:1]([SiH3])[SiH3:2]", "etchant_smiles": "[FH:3]", "numbered_atoms": "1 is the centre, 2 leaves it, and 3 or an atom like it attacks. Protons on N, O, S and halogens are free to move, so the names are of the starting forms.", "total_charge": 0, "method": {"search": "A learned potential (OrbMol-v2), with a correction for the solvent that we fitted to DFT, searched at random for the complexes, intermediates and saddles, with protons passing directly or by way of the other molecules. It kept only paths on which the named etchant breaks the named bond, though a water may bind the centre too, and which leave the cluster's other bonds whole. So an attack by another of the molecules, on another bond or on a capping group may be faster. Most of that search ran on a quicker network that we taught to copy the potential, which then refined the lowest. All structures are closed shells, so no path by way of radicals, or of the solid's own electrons and holes, was searched.", "structures_and_vibrations": "B3LYP-D4 in PySCF, in a C-PCM continuum of water with SMD's radii (but at least 2 Å for metals), then converged the lowest candidates, followed each saddle downhill to both its ends by relaxations in short steps, and gave the vibrations, by differences of its forces. Its basis is def2-SVP on H to F, and def2-TZVP on heavier atoms without the main groups' f functions, with diffuse functions on N, chalcogens and halogens. Every structure, vibration and energy here is from DFT or beyond. ", "energies": "Final energies are single points by PySCF, in the def2-TZVPD basis with density fitting, in SMD's continuum of water at 25 °C, with SMD18's radii for Br and I and at least 2 Å for each metal. Elements past Kr have def2's scalar-relativistic core potentials, and there is no other relativity, no spin–orbit coupling and no counterpoise correction. The second continuum is C-PCM, with 1.2 times the van der Waals radii (1.32 Å for H, and at least 2.4 Å for metals) and no surface tensions. The values in a vacuum are on the same structures. There most ions with two or more negative charges don't bind their last electrons, which only the basis holds in. CCSD(T) is a composite estimate of its basis limit in a vacuum, with ωB97M-V's solvation energy added: Hartree–Fock in quadruple zeta, MP2's correlation extrapolated from triple and quadruple zeta (both by PySCF), and Psi4's DLPNO-CCSD(T) less its local MP2 in triple zeta, with its normal cut-offs, but for a tight one on pairs and looser ones on triples. The bases are jun-cc-pV(n+d)Z for H, B to F and Al to Cl, cc-pwCVnZ for the d block, and aug-cc-pwCVnZ less its highest diffuse shell for the heavier p block, with core potentials from Cu on. The d block's outer cores and the heavier p block's d shells are correlated, and other cores are frozen. On 14 small reactions of ours, the local approximation was 0.014 eV (0.6% of their mean size) from canonical CCSD(T) on average, and at most 0.04 eV (3%), and bound every complex a little too weakly.", "charges_and_bond_orders": "Charges, Wiberg's bond orders (both in intrinsic atomic orbitals) and frontier levels are ωB97M-V's in SMD. Atoms are numbered by their lines in that point's own structure, and angles are in degrees.", "free_energies": "A free energy adds to each method's energy the zero-point and thermal terms of a rigid rotor and harmonic oscillator, with Grimme's free-rotor entropy for soft modes, at 1 mol/L. Each state is the lowest arrangement that was found for it, with no symmetry number or entropy of conformers, so values are for one bond. Changes of conformer and of hydrogen bonds, the moves of protons away from an intermediate's centre or within the reactants' and products' complexes, and a metal's uptake of water are all taken to be fast.", "barriers_and_rates": "The barrier is the largest rise in free energy along the path, from the separate reactants, their complex, or any intermediate that is reached before that rise's top. B3LYP-D4, with estimated thermal terms, judges which minima off the path are so reached. But where such a minimum seemed deep enough to raise the barrier, and its way in lay within about 30 kJ/mol of that top, ωB97M-V at 25 °C settles it for all methods. Every method's barrier is along the path that is lowest by ωB97M-V, which needn't be its own lowest. Rates are Eyring's, with no tunnelling or recrossing. The continuum is that of pure water at 25 °C at every temperature, which is a rough stand-in for a hot or concentrated bath, and its own entropy is counted in the energy. Bringing molecules together costs a gas's entropy here, so a barrier from the separate reactants probably grows too fast with temperature, by roughly 15 kJ/mol in 100 K, and these rates give no reliable activation energy."}, "known_errors": "These calculations missed their check against measurements, in every method. On 31 measured rates of molecules in water, ωB97M-V's barriers are 13 kJ/mol (17%) off on average, which is over a hundredfold in rate. It orders 49 of 53 clearly different pairs of molecules' rates rightly, but its differences are about as far off as the measured ones are large. Against 19 etch rates of Si, Ge and their compounds, each taken as one site's barrier, it's 27 kJ/mol (30%) off, and orders only 16 of 21 clear pairs rightly, so it doesn't predict selectivities. Its 22 activation energies are 30 kJ/mol (51%) too low on average. No molecule tested an oxidation, fluoride's attack on Si, or any bond of Si or Ge but Si–O, and nothing tested HfO₂, ZrO₂, a low-k film or any III–V compound but AlN. For Si–Si and Si–H bonds, ωB97M-V's barriers are 4 kJ/mol (5%) off on average against five etch rates of silicon, in baths with no oxidant. In our own tests, three new searches in place of the one, with an earlier and less thorough way of following them up, moved 102 barriers by 4 kJ/mol (6%) on average, 13 of them by over 10, and by at most 26. Converging and vibrating the structures again in a triple-zeta basis on every atom moved 21 smaller cases' barriers by 1.2 kJ/mol (1.4%) on average, and by at most 4. The forces leave out the grid's response. Adding it, on a finer grid, moved 34 structures' free energies by 0.3 kJ/mol on average (0.4% of a typical barrier), and by at most 3.", "separate_reactants": {"about": "The zero of every level is the cluster alone at 1 mol/L, and the etchant together with its waters at 1 mol/L, each in the continuum.", "cluster": {"centre": "Si2", "centre's_charge": -0.0, "centre's_neighbours": [{"atoms": "Si2–Si4", "group": "SiH₃, which leaves", "length_ang": 2.346, "bond_order": 1.0, "charge": 0.41}, {"atoms": "Si2–Si1", "group": "SiH₃", "length_ang": 2.346, "bond_order": 1.0, "charge": 0.41, "angle_from_the_leaving_atom": 110}, {"atoms": "Si2–Si3", "group": "SiH₃", "length_ang": 2.346, "bond_order": 1.0, "charge": 0.41, "angle_from_the_leaving_atom": 110}, {"atoms": "Si2–H8", "group": "H", "length_ang": 1.491, "bond_order": 0.96, "charge": -0.09, "angle_from_the_leaving_atom": 109}], "highest_filled_eV": -9.767, "lowest_empty_eV": 1.078}, "etchant_with_its_waters": {"molecules": "HF + 2 H₂O", "highest_filled_eV": -11.916}}, "mechanism": "direct: no adduct of the new group was found to lie on the path", "lowest_path_found": [{"point": "the reactants' complex", "molecules": "Si₄H₁₀ + HF + 2 H₂O", "free_energy_at_25_C_kJ_per_mol": {"ωB97M-V": 31.9, "PBE0-D3(BJ)": 31.2, "r²SCAN-D4": 31.2, "LC-ωPBE-D3(BJ)": 30.8, "CCSD(T)": 34.7, "ωB97M-V in C-PCM": 38.9}, "energy_without_thermal_terms_by_ωB97M-V_kJ_per_mol": -18.2, "centre": "Si2", "centre's_charge": -0.01, "centre's_neighbours": [{"atoms": "Si2–Si4", "group": "SiH₃, which leaves", "length_ang": 2.346, "bond_order": 1.0, "charge": 0.4}, {"atoms": "Si2–Si1", "group": "SiH₃", "length_ang": 2.346, "bond_order": 1.0, "charge": 0.41, "angle_from_the_leaving_atom": 109}, {"atoms": "Si2–Si3", "group": "SiH₃", "length_ang": 2.346, "bond_order": 1.0, "charge": 0.42, "angle_from_the_leaving_atom": 110}, {"atoms": "Si2–H11", "group": "H", "length_ang": 1.489, "bond_order": 0.96, "charge": -0.09, "angle_from_the_leaving_atom": 109}]}, {"point": "saddle 1", "what": "Between the two ends of its descents, Si2–F5 forms, Si2–Si4 breaks, H18 moves from F5 to O7, H19 moves from O6 to Si4 and H22 moves from O7 to O6.", "unstable_mode_per_cm": "70i", "that_mode_mostly_changes": ["Si2–Si4", "Si4–H19"], "free_energy_at_25_C_kJ_per_mol": {"ωB97M-V": 134.6, "PBE0-D3(BJ)": 137.8, "r²SCAN-D4": 132.6, "LC-ωPBE-D3(BJ)": 148.5, "CCSD(T)": 154.6, "ωB97M-V in C-PCM": 151.4}, "energy_without_thermal_terms_by_ωB97M-V_kJ_per_mol": 82.3, "centre": "Si2", "centre's_charge": 0.65, "centre's_neighbours": [{"atoms": "Si2–Si4", "group": "SiH₃, which leaves", "length_ang": 3.252, "bond_order": 0.2, "charge": -0.15}, {"atoms": "Si2–Si1", "group": "SiH₃", "length_ang": 2.345, "bond_order": 0.98, "charge": 0.36, "angle_from_the_leaving_atom": 74}, {"atoms": "Si2–Si3", "group": "SiH₃", "length_ang": 2.353, "bond_order": 0.97, "charge": 0.37, "angle_from_the_leaving_atom": 76}, {"atoms": "Si2–F5", "group": "F", "length_ang": 1.681, "bond_order": 0.52, "charge": -0.63, "hydrogen_bonds_accepted": 0, "angle_from_the_leaving_atom": 175}, {"atoms": "Si2–H11", "group": "H", "length_ang": 1.481, "bond_order": 0.92, "charge": -0.15, "angle_from_the_leaving_atom": 84}], "other_changing_bonds": [{"atoms": "Si4–H19", "length_ang": 2.145, "bond_order": 0.23}, {"atoms": "O6–H19", "length_ang": 1.058, "bond_order": 0.61}, {"atoms": "O6–H22", "length_ang": 1.054, "bond_order": 0.6}, {"atoms": "O7–H22", "length_ang": 1.459, "bond_order": 0.23}]}, {"point": "the products' complex", "molecules": "Si₃H₇F + SiH₄ + 2 H₂O", "free_energy_at_25_C_kJ_per_mol": {"ωB97M-V": -41.7, "PBE0-D3(BJ)": -8.9, "r²SCAN-D4": -23.7, "LC-ωPBE-D3(BJ)": -23.5, "CCSD(T)": -28.9, "ωB97M-V in C-PCM": -38.6}, "energy_without_thermal_terms_by_ωB97M-V_kJ_per_mol": -87.1, "centre": "Si2", "centre's_charge": 0.71, "centre's_neighbours": [{"atoms": "Si2–Si4", "group": "SiH₄, which leaves", "length_ang": 4.076, "bond_order": 0, "charge": 0.58}, {"atoms": "Si2–Si1", "group": "SiH₃", "length_ang": 2.349, "bond_order": 0.97, "charge": 0.36}, {"atoms": "Si2–Si3", "group": "SiH₃", "length_ang": 2.348, "bond_order": 0.97, "charge": 0.37}, {"atoms": "Si2–F5", "group": "F", "length_ang": 1.672, "bond_order": 0.54, "charge": -0.61, "hydrogen_bonds_accepted": 0}, {"atoms": "Si2–H11", "group": "H", "length_ang": 1.482, "bond_order": 0.93, "charge": -0.14}]}], "barrier": {"at_25_C_kJ_per_mol": {"ωB97M-V": 134.6, "PBE0-D3(BJ)": 137.8, "r²SCAN-D4": 132.6, "LC-ωPBE-D3(BJ)": 148.5, "CCSD(T)": 154.6, "ωB97M-V in C-PCM": 151.4}, "range_over_the_methods_kJ_per_mol": 22.0, "that_range_as_percent_of_ωB97M-V's_barrier": 16, "by_ωB97M-V_it_runs": "from the separate reactants to saddle 1", "its_parts_by_ωB97M-V_kJ_per_mol": {"energy_in_a_vacuum": 121.4, "the_continuum": -39.1, "zero_point_energy": 1.9, "thermal_enthalpy": -1.0, "minus_T_times_entropy": 51.5}, "the_same_rise_by_the_structures'_B3LYP-D4_kJ_per_mol": 158.0}, "rates": [{"celsius": 25, "barrier_by_ωB97M-V_kJ_per_mol": 134.6, "log10_of_the_rate_per_second_with_1_mol_per_L_of_etchant": {"ωB97M-V": -10.8, "PBE0-D3(BJ)": -11.3, "r²SCAN-D4": -10.4, "LC-ωPBE-D3(BJ)": -13.2, "CCSD(T)": -14.3, "ωB97M-V in C-PCM": -13.7}, "log10_of_the_dilute_rate_constant_from_the_separate_reactants_by_ωB97M-V_L_per_mol_s": -10.8}, {"celsius": 80, "barrier_by_ωB97M-V_kJ_per_mol": 144.0, "log10_of_the_rate_per_second_with_1_mol_per_L_of_etchant": {"ωB97M-V": -8.4, "PBE0-D3(BJ)": -8.9, "r²SCAN-D4": -8.1, "LC-ωPBE-D3(BJ)": -10.5, "CCSD(T)": -11.4, "ωB97M-V in C-PCM": -10.9}}], "another_path": {"mechanism": "associative: the centre takes a new group, and the bond breaks afterwards", "points": ["the reactants' complex", {"point": "saddle 2", "what": "Between the two ends of its descents, Si2–F5 forms, H18 moves from F5 to O6 and H19 moves from O6 to O7.", "unstable_mode_per_cm": "126i", "that_mode_mostly_changes": ["F5–H18"], "free_energy_at_25_C_kJ_per_mol": {"ωB97M-V": 113.1, "PBE0-D3(BJ)": 114.7, "r²SCAN-D4": 109.7, "LC-ωPBE-D3(BJ)": 122.8, "CCSD(T)": 133.9, "ωB97M-V in C-PCM": 138.0}, "energy_without_thermal_terms_by_ωB97M-V_kJ_per_mol": 62.0, "note": "By ωB97M-V, with the thermal terms, it lies under a neighbouring minimum, and so is no barrier from that side.", "centre": "Si2", "centre's_charge": 0.42, "centre's_neighbours": [{"atoms": "Si2–Si4", "group": "SiH₃, which leaves", "length_ang": 2.346, "bond_order": 0.96, "charge": 0.33}, {"atoms": "Si2–Si1", "group": "SiH₃", "length_ang": 2.337, "bond_order": 0.97, "charge": 0.36, "angle_from_the_leaving_atom": 116}, {"atoms": "Si2–Si3", "group": "SiH₃", "length_ang": 2.519, "bond_order": 0.74, "charge": 0.15, "angle_from_the_leaving_atom": 88}, {"atoms": "Si2–F5", "group": "F", "length_ang": 1.795, "bond_order": 0.33, "charge": -0.7, "hydrogen_bonds_accepted": 0, "angle_from_the_leaving_atom": 95}, {"atoms": "Si2–H11", "group": "H", "length_ang": 1.501, "bond_order": 0.87, "charge": -0.17, "angle_from_the_leaving_atom": 123}], "other_changing_bonds": [{"atoms": "F5–H18", "length_ang": 2.469, "bond_order": 0}, {"atoms": "O6–H19", "length_ang": 1.338, "bond_order": 0.31}, {"atoms": "O7–H19", "length_ang": 1.112, "bond_order": 0.52}], "other_imaginary_modes_counted_as_real_per_cm": ["31i"]}, {"point": "intermediate 1", "what": "an adduct", "molecules": "Si₄H₁₀F⁻ + H₃O⁺ + H₂O", "free_energy_at_25_C_kJ_per_mol": {"ωB97M-V": 114.1, "PBE0-D3(BJ)": 113.3, "r²SCAN-D4": 109.5, "LC-ωPBE-D3(BJ)": 124.4, "CCSD(T)": 133.9, "ωB97M-V in C-PCM": 138.7}, "energy_without_thermal_terms_by_ωB97M-V_kJ_per_mol": 62.8, "centre": "Si2", "centre's_charge": 0.46, "centre's_neighbours": [{"atoms": "Si2–Si4", "group": "SiH₃, which leaves", "length_ang": 2.531, "bond_order": 0.73, "charge": 0.15}, {"atoms": "Si2–Si1", "group": "SiH₃", "length_ang": 2.344, "bond_order": 0.96, "charge": 0.35, "angle_from_the_leaving_atom": 88}, {"atoms": "Si2–Si3", "group": "SiH₃", "length_ang": 2.344, "bond_order": 0.96, "charge": 0.34, "angle_from_the_leaving_atom": 88}, {"atoms": "Si2–F5", "group": "F", "length_ang": 1.782, "bond_order": 0.34, "charge": -0.7, "hydrogen_bonds_accepted": 0, "angle_from_the_leaving_atom": 174}, {"atoms": "Si2–H11", "group": "H", "length_ang": 1.506, "bond_order": 0.85, "charge": -0.18, "angle_from_the_leaving_atom": 84}]}, {"point": "saddle 3", "what": "Between the two ends of its descents, Si2–Si4 breaks and H19 moves from O6 to Si4.", "unstable_mode_per_cm": "76i", "that_mode_mostly_changes": ["Si2–Si4", "Si4–H19"], "free_energy_at_25_C_kJ_per_mol": {"ωB97M-V": 135.6, "PBE0-D3(BJ)": 138.7, "r²SCAN-D4": 133.3, "LC-ωPBE-D3(BJ)": 150.6, "CCSD(T)": 154.0, "ωB97M-V in C-PCM": 152.9}, "energy_without_thermal_terms_by_ωB97M-V_kJ_per_mol": 84.7, "centre": "Si2", "centre's_charge": 0.66, "centre's_neighbours": [{"atoms": "Si2–Si4", "group": "SiH₃, which leaves", "length_ang": 3.173, "bond_order": 0.19, "charge": -0.15}, {"atoms": "Si2–Si1", "group": "SiH₃", "length_ang": 2.348, "bond_order": 0.97, "charge": 0.37, "angle_from_the_leaving_atom": 84}, {"atoms": "Si2–Si3", "group": "SiH₃", "length_ang": 2.347, "bond_order": 0.97, "charge": 0.36, "angle_from_the_leaving_atom": 85}, {"atoms": "Si2–F5", "group": "F", "length_ang": 1.678, "bond_order": 0.53, "charge": -0.62, "hydrogen_bonds_accepted": 0, "angle_from_the_leaving_atom": 163}, {"atoms": "Si2–H11", "group": "H", "length_ang": 1.484, "bond_order": 0.91, "charge": -0.14, "angle_from_the_leaving_atom": 62}], "other_changing_bonds": [{"atoms": "Si4–H19", "length_ang": 2.144, "bond_order": 0.24}, {"atoms": "O6–H19", "length_ang": 1.057, "bond_order": 0.61}]}, "the products' complex"], "barrier_at_25_C_kJ_per_mol": {"ωB97M-V": 135.6, "PBE0-D3(BJ)": 138.7, "r²SCAN-D4": 133.3, "LC-ωPBE-D3(BJ)": 150.6, "CCSD(T)": 154.0, "ωB97M-V in C-PCM": 152.9}}, "net_reaction": {"about": "That bond's reaction with the neutral reagent, between separate molecules in the continuum with no explicit water, each at 1 mol/L but for water, which is pure. Against eight measured equilibria, ωB97M-V's net reactions are 28 kJ/mol (109%) too favourable for the four in which HF replaces a borate's OH, and 6 (47%) off on average for the rest. Against the NBS tables (Wagman et al., J. Phys. Chem. Ref. Data 11, Suppl. 2, 1982), ωB97M-V in SMD hydrates a lone HF 14 kJ/mol (43%) too weakly, and a water 4 kJ/mol (16%) too strongly, which by itself makes the side with HF too high.", "smiles": "F + [SiH3][SiH]([SiH3])[SiH3] >> F[SiH]([SiH3])[SiH3] + [SiH4]", "free_energy_at_25_C_kJ_per_mol": {"ωB97M-V": -92.4, "PBE0-D3(BJ)": -68.5, "r²SCAN-D4": -85.0, "LC-ωPBE-D3(BJ)": -76.4, "CCSD(T)": -84.6, "ωB97M-V in C-PCM": -93.7}, "energy_without_thermal_terms_by_ωB97M-V_kJ_per_mol": -83.6}, "starts_in_the_search": 9255, "series": ["Si–SiH₃, with H or SiH₃ on the centre, in which what changes is the number of SiH₃ groups on the centre", "SiH–SiH₃, with SiH₃ or GeH₃ on the centre, in which what changes is the number of GeH₃ groups on the centre", "MH with three M′H₃ groups, one of which leaves, in which what changes is the elements M and M′", "SiH–SiH₃, with SiH₃ or OSiH₃ on the centre, in which what changes is the number of OSiH₃ groups on the centre", "SiH(SiH₃)₂–SiH₃ with each etchant"], "structures_ang": {"the separate cluster": ["Si -0.854 -2.035 -0.219", "Si -0.554 0.232 0.304", "Si -0.176 1.452 -1.663", "Si 1.281 0.477 1.745", "H 0.366 -2.557 -0.890", "H -1.093 -2.835 1.012", "H -2.010 -2.222 -1.136", "H -1.780 0.748 0.977", "H 1.048 0.942 -2.337", "H 0.017 2.896 -1.365", "H -1.322 1.314 -2.602", "H 1.491 1.907 2.096", "H 1.077 -0.292 3.001", "H 2.510 -0.028 1.078"], "the reactants' complex": ["Si -1.523 -0.306 -1.879", "Si -0.684 -0.657 0.283", "Si -2.041 -2.203 1.412", "Si 1.504 -1.493 0.133", "F -1.063 3.162 -0.949", "O 2.118 2.022 1.562", "O 1.293 2.480 -0.976", "H -0.578 0.496 -2.699", "H -1.708 -1.624 -2.544", "H -2.838 0.387 -1.844", "H -0.670 0.625 1.040", "H -2.050 -3.494 0.674", "H -3.441 -1.710 1.512", "H -1.533 -2.453 2.788", "H 2.127 -1.609 1.479", "H 2.353 -0.605 -0.704", "H 1.481 -2.842 -0.491", "H 1.612 2.258 -0.061", "H 1.429 1.577 2.080", "H 2.897 1.449 1.645", "H -0.110 2.863 -0.958", "H 1.424 1.675 -1.503"], "saddle 1": ["Si -0.125 1.885 0.820", "Si 0.566 -0.307 1.285", "Si 2.811 -0.900 0.905", "Si 0.954 0.087 -1.920", "F 0.470 -0.402 2.961", "O -1.946 -1.029 -1.355", "O -3.375 -0.451 0.628", "H -0.249 2.656 2.094", "H 0.850 2.610 -0.035", "H -1.457 1.907 0.162", "H -0.397 -1.358 0.884", "H 3.002 -1.757 -0.293", "H 3.672 0.304 0.781", "H 3.283 -1.670 2.092", "H 2.281 0.677 -1.517", "H 0.503 1.134 -2.919", "H 1.420 -1.010 -2.853", "H -3.015 -0.848 1.440", "H -0.969 -0.627 -1.293", "H -2.368 -0.648 -2.149", "H -3.387 0.506 0.799", "H -2.523 -0.758 -0.516"], "the products' complex": ["Si -1.258 0.970 1.165", "Si 0.905 0.059 1.242", "Si 1.548 -1.295 -0.567", "Si 1.259 2.863 -1.695", "F 1.920 1.384 1.150", "O -0.575 -2.069 1.465", "O -2.599 -2.460 -0.348", "H -1.987 0.479 -0.033", "H -2.036 0.593 2.375", "H -1.207 2.456 1.095", "H 1.262 -0.503 2.566", "H 2.566 -0.602 -1.403", "H 0.377 -1.602 -1.427", "H 2.137 -2.575 -0.095", "H 2.689 2.476 -1.702", "H 0.415 1.657 -1.507", "H 0.913 3.486 -2.998", "H 0.996 3.831 -0.605", "H -1.320 -2.235 0.837", "H -2.675 -1.634 -0.852", "H -2.369 -3.130 -1.012", "H -0.961 -2.146 2.350"], "saddle 2": ["Si 1.859 0.234 -2.660", "Si 0.380 0.495 -0.869", "Si 1.599 -1.301 0.410", "Si -1.493 -0.916 -0.886", "F -0.507 1.916 -1.514", "O -1.572 2.149 1.681", "O -0.969 0.122 2.916", "H 3.257 0.552 -2.249", "H 1.578 1.057 -3.875", "H 1.854 -1.193 -3.092", "H 0.754 1.331 0.321", "H 1.526 -2.765 0.077", "H 1.079 -1.281 1.836", "H 3.069 -1.066 0.626", "H -1.818 -1.422 0.480", "H -1.182 -2.117 -1.715", "H -2.755 -0.332 -1.429", "H -1.022 2.236 0.879", "H -1.247 1.027 2.334", "H -2.492 2.110 1.366", "H -0.192 -0.319 2.500", "H -1.705 -0.518 2.863"], "intermediate 1": ["Si -2.500 1.847 1.090", "Si -1.029 0.082 0.632", "Si -1.238 -0.973 -1.450", "Si 0.510 1.765 -0.466", "F -1.958 -1.146 1.528", "O 1.854 -2.218 1.244", "O 2.768 -1.312 -0.813", "H -3.817 1.468 1.685", "H -2.790 2.595 -0.167", "H -1.878 2.824 2.031", "H 0.146 -0.185 1.534", "H 0.090 -1.378 -1.996", "H -2.096 -2.196 -1.483", "H -1.821 -0.011 -2.429", "H 0.966 2.874 0.442", "H 0.102 2.492 -1.717", "H 1.840 1.168 -0.884", "H 1.161 -1.586 1.533", "H 2.519 -2.230 1.956", "H 2.352 -1.745 0.159", "H 2.480 -0.370 -0.867", "H 2.339 -1.766 -1.563"], "saddle 3": ["Si 0.759 -2.193 -1.618", "Si 2.049 -0.779 -0.259", "Si 1.168 -0.079 1.801", "Si 0.265 1.531 -1.506", "F 3.351 -1.737 0.187", "O -2.114 -0.004 -0.110", "O -2.613 1.465 1.868", "H 0.685 -1.697 -3.017", "H -0.621 -2.335 -1.085", "H 1.367 -3.555 -1.651", "H 2.730 0.304 -1.011", "H 1.180 1.400 1.941", "H 1.991 -0.646 2.908", "H -0.222 -0.568 1.986", "H -0.899 2.415 -1.916", "H 0.920 1.324 -2.849", "H 1.171 2.566 -0.885", "H -3.543 1.423 2.147", "H -1.184 0.314 -0.499", "H -2.332 0.583 0.734", "H -2.008 -0.929 0.184", "H -2.098 1.197 2.648"]}, "run_times": ["search by a learned potential (OrbMol-v2) plus a model of solvation, 4 runs (8 to 22 atoms): 21 to 2,461 s each on 16 vCPUs (AMD EPYC, Intel Xeon).", "convergence of saddles, with the descents to their ends, by B3LYP-D4 in C-PCM water, in PySCF, 3 runs (22 atoms): 592 to 1,083 s each on 8 vCPUs (AMD EPYC).", "relaxation of the lowest candidates by B3LYP-D4 in C-PCM water, in PySCF, 3 runs (22 atoms): 277 to 348 s each on 8 vCPUs (AMD EPYC).", "vibrations by B3LYP-D4 in C-PCM water, in PySCF, 7 runs (14 to 22 atoms): 98 to 543 s each on 16 vCPUs (AMD EPYC).", "relaxation of the lowest candidates by B3LYP-D4 in C-PCM water, in PySCF, 5 runs (2 to 14 atoms): 12 to 59 s each on 4 vCPUs (AMD EPYC).", "vibrations by B3LYP-D4 in C-PCM water, in PySCF, 4 runs (2 to 11 atoms): 7 to 182 s each on 4 vCPUs (AMD EPYC).", "search by a learned potential (OrbMol-v2) plus a model of solvation, 2 runs (2 to 5 atoms): 11 to 16 s each on 4 vCPUs (AMD EPYC).", "def2-TZVPD single points in PySCF, in four functionals in SMD water, and in ωB97M-V also in C-PCM and a vacuum, 11 runs (2 to 22 atoms): 11 to 428 s each on 4 vCPUs (AMD EPYC, Intel Xeon)."]}